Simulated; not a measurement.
{"formula": "In8Ga", "space_group": "I4/mmm", "property": "electric field gradients and quadrupole couplings", "method": {"name": "r²SCAN", "program": "dft", "known_error": "In our tests on 74 crystals, 83 quadrupole couplings of various elements lay typically 10% from the measured ones, and within 25% four times in five, though small ones can be far off."}, "notes": ["The gradients are for atoms at rest. Vzz is the tensor's principal value of largest size. A coupling is the size of eQVzz/h, for the isotope's tabulated quadrupole moment Q (Stone, IAEA, INDC(NDS)-0833, 2021). A site's number counts its element's sites in the structure's order.", "Spin–orbit coupling is left out, which can move the gradients at and beside In. In our tests it moved some heavy elements' by next to nothing, and Bi's in Bi₂Se₃ by over half."], "caution": "Some of these results are doubtful; see the notes after them.", "values": {"sites": {"In1": {"Vzz_1e21_V_per_m2": 1.24, "asymmetry": 0.86, "isotope": "115In", "quadrupole_coupling_size_MHz": 23.1, "highest_NQR_line_MHz": 3.61}, "In2": {"Vzz_1e21_V_per_m2": 0.58, "asymmetry": 0.41, "isotope": "115In", "quadrupole_coupling_size_MHz": 10.9, "highest_NQR_line_MHz": 1.78}, "Ga": {"Vzz_1e21_V_per_m2": 0.91, "asymmetry": 0.0, "Vzz_axis": "along c", "isotope": "69Ga", "quadrupole_coupling_size_MHz": 3.76, "highest_NQR_line_MHz": 1.88}}}, "structure": {"cell": {"a": 9.781, "c": 4.763}, "sites": [["In", "8h", 0.3367, 0.3367, 0], ["In", "8i", 0.3293, 0, 0], ["Ga", "2a", 0, 0, 0]], "relaxed_in": "r²SCAN", "starting_structure": "a calculated one from the Alexandria database"}, "ground_state": {"method": "r²SCAN", "program": "dft", "energy_above_hull_meV_per_atom": 29, "magnetic_order": "none"}, "notes_on_the_results": {"notes": ["At Ga, a coarser mesh of k-points changes the gradient by 23%.", "By Löwdin's projections, Ga's p orbital along the axis of Vzz holds 0.55 electrons, and the two across it 0.57 each on average. These counts move charge from anions to cations, so they compare only between sites with like neighbours, and to about 0.03 electron. In our tests an imbalance of under 0.2 electron followed the gradient poorly.", "At In1 and In2, a coarser mesh of k-points may change the gradient by up to a quarter, or by 0.04 × 10²¹ V/m² where it is small.", "Where the asymmetry is near 1, Vzz's sign and axis say little."]}, "run_times": {"this_property": ["r²SCAN single point with electric field gradients, 2 runs (9 atoms): 13 s (1,029 k-points) and 18 s (2,187 k-points) on 16 vCPUs (AMD EPYC).", "r²SCAN single point (9 atoms, 375 k-points): 23 s on 4 vCPUs (AMD EPYC).", "Together these used 9.8 vCPU-minutes."]}}